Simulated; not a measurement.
{"formula": "Zn2SnO4", "space_group": "Cmmm", "property": "point defect", "of": {"defect": "Li on Zn's site"}, "method": {"name": "DD-RSH-CAM supercell at one k-point, with the atoms held where r²SCAN left them after a search in PBEsol, and corrected for its size", "program": "VASP 6.6.1, with our DFT code for the band gap and the permittivities, and pydefect 0.10.1 for the correction", "known_error": "Four deep acceptors' levels were 0.4 to 1.2 eV deeper than measured."}, "notes": ["Charges from +1 to −1 were calculated, in a supercell of 63 atoms whose images lie 9.5 Å apart. There, at one mean-value k-point, away from Γ, VASP relaxed nine defect structures with PBEsol, and then, with r²SCAN, the best at each charge that the defect held. A relaxation stops, often at its first step in the second functional, once it is predicted to gain under 4 meV more in the first or 8 meV in the second, and that gain is counted. One that runs out of steps may have up to 50 meV left. The size correction (after Kumagai and Oba) uses a static permittivity of 9 to 41 by axis.", "VASP then ran DD-RSH-CAM on four of the defect's structures and on the perfect cell, with the atoms held. Those are the states that were stable in r²SCAN or might become so, and the hybrid hasn't tested any other charge. The valence-band top is the perfect cell's highest level, moved by r²SCAN's step from its k-point to the true top, and the gap of 3.7 eV is DD-RSH-CAM's by our DFT code. These values leave out spin–orbit coupling, which hardly changes the ground state's gap. DD-RSH-CAM's share of exact exchange falls from 100% at short range to 23% at long range, which is the inverse of the crystal's electronic permittivity, and is half way between at 0.3 Å.", "Only the nearest neighbours are listed, so longer bonds may be left out.", "In our tests on nine oxides of Zn, Cd or main-group metals, DD-RSH-CAM's gap was always wider than the measured one, by 0.7 eV on average. So this gap may be too wide, and levels may lie nearer one edge or both than is given.", "The remaining notes are on the crystal's structure and ground state.", "The gap of an oxide of Zn, Cd, In or tetravalent Sn in r²SCAN is often half the real one."], "caution": "Some of these results are doubtful; see the notes after them.", "structure": {"cell": {"a": 5.701, "b": 8.912, "c": 3.222}, "sites": [["Zn", "4i", 0, 0.163, 0], ["Sn", "2c", 0.5, 0, 0.5], ["O", "4g", 0.2533, 0, 0], ["O", "4j", 0, 0.2759, 0.5]], "relaxed_in": "r²SCAN", "starting_structure": "a guess, made by putting other elements into another crystal's structure, and relaxing or resizing it with learned potentials"}, "values": {"host_band_gap_eV": 3.71, "stable_charges": [0, -1], "further_charges_may_be_stable": true, "transition_levels": [{"charges": "0/-1", "above_valence_band_eV": 2.0, "below_conduction_band_eV": 1.71}]}, "ground_state": {"method": "r²SCAN", "program": "our DFT code", "energy_above_hull_meV_per_atom": 51, "magnetic_order": "none"}, "notes_on_the_results": {"notes": ["As the Fermi level rises through the gap, the defect's charge goes from 0 to −1. (0/−1) lies 2.00 eV above the valence-band top and 1.71 eV below the conduction-band bottom. No positive state was found to be stable in the gap (but no starting structure put a second hole into the first one's distortion).", "Counting from the valence-band top, the study from r²SCAN's energies, in HSE06's gap of 2.5 eV, has (0/−1) at 1.08 eV. That puts (0/−1) 1.40 eV below HSE06's conduction-band bottom. That study's energy at a charge of 0 isn't plain r²SCAN's, whose self-interaction tends to spread a carrier. The trapped hole's energy is taken from its orbital, as calculated in the same structure without that carrier.", "At a charge of −1, it has 4 O at 1.87 to 2.08 Å, where Zn had 4 O at 1.90 to 2.05 Å. At a charge of 0, with one unpaired electron and 78% of the atoms' spin on one O, it has 4 O at 1.86 to 2.03 Å, where Zn had 4 O at 1.90 to 2.05 Å.", "At a charge of +1, DD-RSH-CAM leaves a force of 1.2 eV/Å, net of any in the perfect cell, on an atom of a localised state that misses being stable by 0.40 eV, so that state might gain up to some tenths of an eV by relaxing. With self-interaction taken out, the study in r²SCAN traps a hole 1.08 eV from the valence-band top, at a charge of 0. Methods can differ by half an eV or more on such a carrier, even on one structure.", "The remaining notes are on the crystal's structure and ground state.", "Another structure of this formula, one from the Materials Project in space group Imma, lies 32 meV per atom below the crystal."]}, "run_times": {"this_property": ["Our DFT code, r²SCAN DFPT permittivity and Born charges with their ground state (7 atoms, 288 k-points, further k-points of its own for the field's response): 30 s on 16 vCPUs (AMD EPYC).", "Our DFT code, RPA@r²SCAN dielectric matrix at one q-point with its ground state (7 atoms, 9 k-points, 735 empty bands, 150 eV screening cutoff): 10 s on 4 vCPUs (AMD EPYC).", "Our DFT code, DD-RSH-CAM single point (7 atoms, 225 k-points): 27 s on 16 vCPUs (AMD EPYC).", "Our DFT code, DD-RSH-CAM's screened stand-in single point with band energies (7 atoms, 225 k-points, bands at 3 k-points): 54 s on 16 vCPUs (AMD EPYC).", "Our DFT code, r²SCAN single point (7 atoms, 120 k-points): 4 s on 4 vCPUs (AMD EPYC).", "Our DFT code, HSE06 single point with band energies (7 atoms, 225 k-points, bands at 3 k-points): 39 s on 16 vCPUs (AMD EPYC).", "Our DFT code, r²SCAN single point with band energies (7 atoms, 250 k-points, bands at 4 k-points): 6 s on 4 vCPUs (AMD EPYC).", "Our DFT code, r²SCAN DFPT Γ-point phonons, permittivity and Born charges with their ground state (7 atoms, 288 k-points, further k-points of its own for the field's response): 37 s on 16 vCPUs (AMD EPYC).", "pydefect, finite-size charge corrections, 14 runs: 2 to 3 s each on 4 vCPUs (AMD EPYC), summing to 31 s.", "Its runs, timed or not, include those on the perfect crystal, and the semilocal search for the defect's structures."]}}